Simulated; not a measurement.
{"formula": "Ru2TiSi", "space_group": "Fm-3m", "property": "effective masses", "method": {"name": "r²SCAN without spin–orbit coupling or phonons, as the bare bands' conductivity masses, averaged over each edge's carriers at 300 K", "program": "The DFT code and BoltzTraP2 26.3.1", "known_error": "We have no test on the edges of a gap that may lie between d levels, whose masses depend strongly on the functional."}, "notes": ["The distance to the next band is the least at one k-point, among the states within 0.1 eV of the edge.", "Spin–orbit coupling splits a degenerate valence top, and in our tests on nine cubic crystals made the holes' density-of-states mass 1.8 times lighter.", "The remaining notes are on the crystal's structure and ground state.", "In an intermetallic compound, boride, carbide or silicide of a transition metal, the gap in r²SCAN can be too wide as well as too narrow."], "caution": "Some of these results are doubtful; see the notes after them.", "structure": {"cell": {"a": 5.96}, "sites": [["Ru", "8c", 0.25, 0.25, 0.25], ["Ti", "4a", 0, 0, 0], ["Si", "4b", 0.5, 0.5, 0.5]], "relaxed_in": "r²SCAN", "starting_structure": "a calculated one from the Materials Cloud three-dimensional crystals database, as copied in the data set Massive Atomic Diversity"}, "values": {"electron_mass_mₑ": 0.46, "electron_density_of_states_mass_mₑ": 0.95, "effective_density_of_conduction_states_at_300_K_per_cm3": 2.3e+19, "conduction_bottom_at": "X", "distance_to_the_next_conduction_band_eV": 0.39, "hole_mass_mₑ": 0.23, "hole_density_of_states_mass_mₑ": 0.54, "effective_density_of_valence_states_at_300_K_per_cm3": 9.8e+18, "valence_top_at": "Γ", "distance_to_the_next_valence_band_eV": 0.0}, "ground_state": {"method": "r²SCAN", "program": "dft", "energy_above_hull_meV_per_atom": 0, "magnetic_order": "none"}, "notes_on_the_results": {"notes": ["Three bands meet at the valence top.", "The gap of these bands, 0.11 eV, is well under HSE06's with spin–orbit coupling, 0.70, but HSE06 can overstate the gaps of such compounds, so either may be the nearer."]}, "run_times": {"this_property": ["r²SCAN single point with band energies, 6 runs (4 atoms, 432 k-points): from 4 s (bands at 75 k-points) to 9 s (bands at 320 k-points) on 4 vCPUs, summing to 38 s.", "BoltzTraP2, band interpolation and Boltzmann transport (4 atoms, 5 bands, 250 irreducible k-points): 29 s on 4 vCPUs (AMD EPYC).", "Together these used 4.5 vCPU-minutes."]}}